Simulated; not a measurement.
{"film": "amorphous Ga₂O₃", "defect": "two H in an oxygen vacancy", "series": "Pairs of H in oxygen vacancies in amorphous Ga₂O₃, from site to site", "method": "Plane-wave PAW DFT in our DFT code, at the one k-point (¼, ¼, ¼) and at the film's own fixed lattice. r²SCAN found the structures, with the middle of a smooth cutoff at 330 eV in the searches and then at 540 eV. HSE06, DD-PBE0 and HISS are single points at those structures, at 510 eV. DD-PBE0 has 1/ε∞ = 0.307 of exact exchange, by the film's calculated ε∞, and HISS is a double range-separated hybrid. An even number of electrons was relaxed without spin, and then tested for a lower magnetic state in r²SCAN, but in the hybrids only at saddles with a narrow gap. \"HSE06, relaxed\" is no single point, but has each structure converged again in HSE06. At each charge DFT relaxed starting structures about the site, and for a full shell that stayed there a learned potential proposed more. The lowest form at the site was taken, which needn't be the lowest in the cell. Where hops were searched, it then settled, step by step, into any lower minimum that it reaches with its electrons kept, either over less than 0.2 eV or, if that minimum is no hop away, by a way no higher than its lowest hop. Values are for the settled form unless they say otherwise. At charge 0 only forms with both H on metals were searched, and others may lie lower. At +2, which was searched less widely, the pair is H₂, or one H on metal with a hydroxyl near it. A formation energy has the Fermi level at the conduction edge, counts O from ½O₂ and H from ½H₂ at rest, and has Kumagai and Oba's correction for a charge's images. A level (q/q′) is the Fermi level at which those charges tie. Levels are counted from the same method's conduction edge in the perfect cell, with its atoms at rest, so a negative one is in the gap and a positive one in the band. That edge is at Γ, from a 2×2×2 mesh. Electrons that spread over more than a quarter of the atoms are the band's, and give no value. Atoms' shares and charges, lengths and harmonic wavenumbers are r²SCAN's. A free energy adds the ideal gas and three modes for each atom that comes or goes, and no other change in the film's vibrations or edges. To see whether the glass itself had relaxed, each full shell's form was undone, with any missing O put back in the best of up to 25 holes. A form one hop away wasn't, and may include such a gain. It's the end of one of the lowest few hops, and others may end lower. In, Ga and Zn count as bonded to O within 2.65, 2.35 and 2.5 Å, and to H within 2.45, 2.2 and 2.25. A bond to O is broken or made if it passes that by 0.15 Å on both sides. Coordinates are in Å from the O, the vacant site, the H or the middle of two H.", "film's_making": "The film is modelled by 8 cubic, periodic and stoichiometric cells of 180 atoms, with no surface and no hydrogen of their own. A learned potential cooled each from a melt, at 10 K/ps from 1,900 to 700 K, at no pressure. r²SCAN relaxed the cells to zero pressure, though a cube keeps a shear stress of about 1 GPa, and aged them: it put a vacancy (neutral, and +2) or a proton at each O, or a hydride beside each metal atom, relaxed, undid that and relaxed again, and kept any form that was over 0.04 eV lower with no O–O or metal–metal bond. A wider search can still find lower ones. A sputtered or ALD film isn't made so, and its structure may differ.", "known_errors": "At 34 sites r²SCAN's search was repeated with twice the effort and another seed. Of their 60 forms, 49 kept their energy within 0.05 eV. Seven came out lower, by up to 0.4 eV (about 30% of r²SCAN's gap), and four higher, by up to 0.75. Forms in five compositions were relaxed again in cells eight times as large, in r²SCAN at the lower cutoff and with no new search. Some bare vacancies then gave their electrons to the band, and fell by 0.4 to 1.5 eV (30% of r²SCAN's gap or more), so the small cell can hold forms that a film wouldn't. They were all three neutral ones whose filled level lay within 0.3 eV of the conduction edge, three of 13 from there to 0.7, and seven of nine at +1 within 0.6, but none of 13 deeper forms. With electrons kept at the defect, 39 levels moved by 0.05 eV (root mean square; 4% of that gap), and 81 formation energies by 0.06, but 20 others, in which more than five atoms move over 0.5 Å, by 0.18 (15%). At the same structures, 16 r²SCAN levels differed in VASP by 0.04 eV, and 40 formation energies by 0.07 (root mean squares; 3 and 5% of the gap). From each method's conduction edge, 29 levels lay on average 0.57 eV higher in r²SCAN than in the RPA with G₀W₀'s edge, and 0.40 higher in HSE06 (19 and 14% of G₀W₀'s gap). DD-PBE0's and HISS's differed from the RPA's by 2 and 5% of it (root mean squares), though their gaps are 17% wider.", "lab_check": "We found no measured thermodynamic level or formation energy of this defect in an amorphous film, so those and their trends with composition are unchecked. HSE06's gap of amorphous InGaZnO₄ is 21% under measured ones, and DD-PBE0's and HISS's are 8 to 9% over.", "cell": {"atoms": "Ga72 O108", "side_Å": 12.96, "film's_density_g/cm³": 5.26}, "site": "cell 8, site 156 (Ga3), an O that was chosen at random, apart from its cell's others", "that_O_in_the_perfect_film": {"its_metals_(and_how_many_O_each_has)": "Ga at 1.90 Å (4 O), Ga at 1.90 Å (4 O), Ga at 1.98 Å (5 O)", "Bader_charge_e": -1.35, "electron's_potential_energy_over_the_mean_at_O_eV": -0.13, "atoms_within_3.5_Å_xyz": "O 0.00 0.00 0.00; Ga -1.53 1.05 -0.40; Ga 0.91 -0.74 -1.50; Ga 0.64 -0.97 1.60; O 2.04 0.34 1.69; O -0.73 -2.35 1.07; Ga -1.67 -2.09 -0.51; O -2.58 -0.49 -0.75; O -0.29 -2.16 -1.74; O 0.40 0.48 -2.75; O 2.60 -1.00 -0.86; Ga 1.69 2.11 1.15; O -2.00 1.83 1.17; O 0.41 2.93 0.07; O -0.29 -0.44 3.16; Ga -1.53 0.98 2.77; Ga 3.38 0.10 0.42; O 0.00 2.28 2.59; O -1.91 2.45 -1.53"}, "cell's_gap_eV": {"r²SCAN": 2.52, "HSE06": 3.67, "DD-PBE0": 4.97, "HISS": 4.71, "HSE06, relaxed": 3.71}, "calculated_static_permittivity_in_the_correction": 11.1, "charges": [{"charge": "+2", "starting_structures": "31", "hydrogen_is": "one H on metal and a hydroxyl", "hydrogen": [{"nearest_O_Å": 2.565, "its_metals": "Ga at 1.60 Å (3 O)", "other_H_Å": 4.036, "Bader_charge_e": -0.47}, {"nearest_O_Å": 0.979, "next_O_Å": 1.84, "between_those_O_Å": 2.71, "nearest_O's_metals": "Ga at 1.88 Å (4 O), Ga at 1.93 Å (5 O)", "other_H_Å": 4.036, "Bader_charge_e": 0.63}], "from_the_chosen_site_Å": 2.04, "film's_change": {"furthest_move": "O by 0.64 Å", "move_over_0.5_Å": "2 O and 2 Ga", "bonds_broken": "2 Ga–O", "bonds_made": "3 Ga–O"}, "H's_wavenumbers_cm⁻¹": [3463, 1713, 1152, 822, 683, 664], "formation_energy_eV": {"r²SCAN": 4.51, "HSE06": 4.96, "DD-PBE0": 6.15, "HISS": 6.18, "HSE06, relaxed": 5.01}, "of_which_the_images'_correction_in_r²SCAN_eV": 0.44, "to_add_for_a_free_energy_eV": {"for its O, against 0.2 bar of O₂": {"100 °C": -0.4}, "for its H, against 0.05 bar of H₂": {"100 °C": 0.76}, "note": "Those two gases can't be in equilibrium together. In H₂, water sets a far lower potential for O, which wasn't calculated."}}, {"charge": "+1", "starting_structures": "2, of which 1 gave electrons to the conduction band", "hydrogen_is": "one H on metal and a hydroxyl", "hydrogen": [{"nearest_O_Å": 2.543, "its_metals": "Ga at 1.58 Å (3 O)", "other_H_Å": 2.768, "Bader_charge_e": -0.45}, {"nearest_O_Å": 0.991, "next_O_Å": 1.82, "between_those_O_Å": 2.8, "nearest_O's_metals": "Ga at 1.87 Å (4 O), Ga at 1.96 Å (5 O)", "other_H_Å": 2.768, "Bader_charge_e": 0.62}], "trapped_electrons": {"of_the_highest_filled_level": "Ga with 3 O has 39% (and gains 0.53 e), Ga with 4 O has 7% (and gains 0.08 e)", "closest_of_those_metals": "Ga–Ga at 3.17 Å, against 3.25 in the perfect film"}, "from_the_chosen_site_Å": 1.49, "film's_change": {"furthest_move": "O by 1.16 Å", "move_over_0.5_Å": "2 O and 1 Ga", "bonds_broken": "3 Ga–O", "bonds_made": "1 Ga–O"}, "trapped_electrons'_Kohn–Sham_level_eV": {"r²SCAN": -1.17, "HSE06": -1.79, "DD-PBE0": -2.92, "HISS": -2.41, "HSE06, relaxed": -1.8}, "formation_energy_eV": {"r²SCAN": 5.41, "HSE06": 5.59, "DD-PBE0": 6.2, "HISS": 6.28, "HSE06, relaxed": 5.62}, "of_which_the_images'_correction_in_r²SCAN_eV": 0.13}, {"charge": "0", "starting_structures": "39", "hydrogen_is": "two H on metals", "hydrogen": [{"nearest_O_Å": 2.56, "its_metals": "Ga at 1.59 Å (3 O)", "other_H_Å": 2.436, "Bader_charge_e": -0.45}, {"nearest_O_Å": 2.445, "its_metals": "Ga at 1.52 Å (3 O)", "other_H_Å": 2.436, "Bader_charge_e": -0.4}], "from_the_chosen_site_Å": 1.44, "film's_change": {"furthest_move": "O by 0.98 Å", "move_over_0.5_Å": "2 O and 1 Ga", "bonds_broken": "3 Ga–O", "bonds_made": "1 Ga–O"}, "atoms_within_3.5_Å_xyz": "H 0.46 0.13 1.12; H -0.45 -0.13 -1.12; Ga -0.85 0.97 0.80; O -1.96 -0.63 0.74; O 1.91 0.61 -1.06; O 0.55 -2.24 -0.39; Ga 2.04 -1.10 -0.73; Ga -0.92 -2.15 0.72; Ga -0.57 0.02 -2.63; O -1.38 2.34 -0.32; O -1.34 1.76 2.40; O 0.03 -2.38 2.32; O 1.06 2.86 1.32", "H's_wavenumbers_cm⁻¹": [2105, 1769, 821, 744, 680, 612], "formation_energy_eV": {"r²SCAN": 4.71, "HSE06": 4.61, "DD-PBE0": 4.64, "HISS": 4.75, "HSE06, relaxed": 4.61}, "a_lower_form_one_hop_away": {"hop": "H moves among the metals", "barrier_in_r²SCAN_eV": 0.53, "formation_energy_eV": {"r²SCAN": 4.33, "HSE06": 4.28, "DD-PBE0": 4.34, "HISS": 4.53, "HSE06, relaxed": 4.27}}, "to_add_for_a_free_energy_eV": {"for its O, against 0.2 bar of O₂": {"100 °C": -0.4}, "for its H, against 0.05 bar of H₂": {"100 °C": 0.65}, "note": "Those two gases can't be in equilibrium together. In H₂, water sets a far lower potential for O, which wasn't calculated."}}], "level_(+2/0)_from_the_conduction_edge_eV": {"r²SCAN": 0.1, "HSE06": -0.18, "DD-PBE0": -0.76, "HISS": -0.72, "HSE06, relaxed": -0.2}, "that_level_with_the_lower_forms_one_hop_away_eV": {"r²SCAN": -0.09, "HSE06": -0.34, "DD-PBE0": -0.9, "HISS": -0.83, "HSE06, relaxed": -0.37}, "stable_charge_at_the_conduction_edge,_before_any_hop": {"r²SCAN": "+2", "HSE06": "0", "DD-PBE0": "0", "HISS": "0", "HSE06, relaxed": "0"}, "those_methods_agree_on_it": false, "formation_energy_of_this_site's_vacancy_with_no_H,_before_any_settling_elsewhere,_by_charge_eV": {"+2": {"r²SCAN": 5.03, "HSE06": 5.37, "DD-PBE0": 6.52, "HISS": 6.46, "HSE06, relaxed": 5.41}, "0": {"r²SCAN": 4.36, "HSE06": 4.14, "DD-PBE0": 4.19, "HISS": 4.38, "HSE06, relaxed": 4.13}}, "energy_of_filling_it_from_H₂,_for_each_H,_with_electrons_at_the_conduction_edge_eV": {"from charge 0 to 0": {"r²SCAN": 0.17, "HSE06": 0.24, "DD-PBE0": 0.22, "HISS": 0.18, "HSE06, relaxed": 0.24}, "from charge +2 to 0": {"r²SCAN": -0.16, "HSE06": -0.38, "DD-PBE0": -0.94, "HISS": -0.86, "HSE06, relaxed": -0.4}}, "notes": ["In r²SCAN, the other charge is the stable one after that hop."], "note_on_the_runs": "A run of rough relaxations has up to four, with the time of all and the steps of the longest.", "run_times": ["rough r²SCAN relaxations of a search, in our DFT code, 30 runs (180 to 181 atoms): 46 to 809 s each on 8 vCPUs (AMD EPYC).", "relaxations with a learned potential, and not DFT, 2 runs (181 atoms): 7 s each on one shared H100.", "r²SCAN relaxation and single point, in our DFT code, 5 runs (180 to 181 atoms): 248 to 733 s each on 8 vCPUs (AMD EPYC).", "single points in HSE06, DD-PBE0, HISS, with the search for lower states, in our DFT code, 4 runs (180 to 181 atoms): 36 to 97 s each on one H200.", "HSE06 relaxation and single point, in our DFT code, 4 runs (180 to 181 atoms): 18 to 54 s each on one H200.", "r²SCAN force constants by finite differences, in our DFT code, 3 runs (180 to 181 atoms): 308 to 907 s each on 8 vCPUs (AMD EPYC).", "the molecule O₂ in each method, in our DFT code (2 atoms): 46 s on one H200.", "the molecule H₂ in each method, in our DFT code (2 atoms): 47 s on one H200.", "single points in r²SCAN, HSE06, DD-PBE0, HISS, with the search for lower states, in our DFT code (180 atoms): 123 s on one H200.", "single points in HSE06, with the search for lower states, in our DFT code (180 atoms): 40 s on one H200."]}